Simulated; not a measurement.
{"formula": "CaAg2F8", "space_group": "C2/c", "property": "relaxed structure and formation energy", "method": {"name": "r²SCAN", "program": "dft", "known_error": "On oxides and halides in our tests, it missed measured formation enthalpies by 0.07 eV per atom and volumes by 1% on average. Its competing phases and elements may have used any of our builds. Put on one zero, their energies agreed within 0.13 meV per atom in nine of ten, but about one magnetic run in fifty ended in another state."}, "notes": ["A learned potential took the relaxation's first steps, and DFT finished it. No distortion of lower symmetry was looked for, except any that an order of spins or orbitals brings, so the crystal may be unstable against one.", "The hull is built from a list of measured and predicted phases of these elements, in the same method. Most of those were relaxed by a learned potential and then loosely by DFT, which in a few left the potential's cell as it was.", "In our tests the cohesive energies of 22 transition metals missed by 0.4 eV per atom on average, and a compound carries its elements' errors in proportion.", "A label such as F1 counts that element's sites, in the structure's order.", "The formation energy is relative to fcc Ag, fcc Ca and F₂ molecules.", "In our tests on oxides and fluorides of Cu or Ag that is beyond divalent, the gap in r²SCAN was typically 45 to 65% narrower than HSE06's, which may itself be too wide."], "caution": "Some of these results are doubtful; see the notes after them.", "structure": {"cell": {"a": 6.049, "b": 11.323, "c": 10.384, "beta": 96.39}, "sites": [["Ag", "8f", 0.1796, 0.1095, 0.0771], ["Ca", "4e", 0, 0.8501, 0.25], ["F", "8f", 0.1652, 0.0216, 0.9168], ["F", "8f", 0.032, 0.2327, 0.9687], ["F", "8f", 0.2737, 0.2943, 0.7685], ["F", "8f", 0.281, 0.0281, 0.6745]], "relaxed_in": "r²SCAN", "before_relaxation": {"source": "a calculated one from the Alexandria database", "space_group": "C2/c", "cell": {"a": 8.818, "b": 10.252, "c": 9.496, "beta": 100.01}, "sites": [["Ag", "8f", 0.1833, 0.0803, 0.0792], ["Ca", "4e", 0, 0.8071, 0.25], ["F", "8f", 0.0857, 0.007, 0.8919], ["F", "8f", 0.0987, 0.2483, 0.9941], ["F", "8f", 0.197, 0.3431, 0.746], ["F", "8f", 0.2291, 0.0939, 0.6585]]}}, "values": {"formation_energy_eV_per_atom": -1.986, "energy_above_hull_meV_per_atom": 55, "cohesive_energy_eV_per_atom": 3.34, "band_gap_eV": 1.87, "gap_is_direct": true, "least_direct_gap_eV": 1.87, "density_g_per_cm3": 3.83, "volume_Å3_per_atom": 16.06, "magnetic_order": "none", "dimensions_of_bonding": 3, "is_polar": false, "nearest_neighbours_Å": {"Ag–F": 1.92, "Ca–F": 2.32}, "neighbours": {"Ag": "6 F (4 at 1.92 to 1.95 and 2 at 2.57 to 2.58 Å)", "Ca": "8 F (2 at 2.32, 4 at 2.39 and 2 at 2.44 Å) [distorted CaF₈ triangular dodecahedron]", "F1": "2 Ag at 1.93 and 2.57 Å and 1 Ca at 2.39 Å", "F2": "2 Ag at 1.95 and 2.58 Å and 1 Ca at 2.44 Å", "F3": "1 Ag at 1.93 Å and 1 Ca at 2.32 Å", "F4": "1 Ag at 1.92 Å and 1 Ca at 2.39 Å"}, "shortest_distances_of_other_pairs_Å": {"Ag–Ca": 3.48, "Ag–Ag": 3.56}, "lowest_mixture_of_other_formulas": [{"formula": "AgF3", "space_group": "R-3c", "share_of_atoms": 0.727, "formation_energy_eV_per_atom": -1.162, "structure_is_from": "our own calculations"}, {"formula": "CaF2", "space_group": "Fm-3m", "share_of_atoms": 0.273, "formation_energy_eV_per_atom": -4.245, "structure_is_from": "the Materials Project"}], "energy_above_that_mixture_meV_per_atom": 17}, "notes_on_the_results": {"notes": ["The crystal's relaxation moved far from the starting structure.", "Through its 6 F, Ag shares edges with 2 Ag and 3 Ca. Through its 8 F, Ca shares edges with 6 Ag.", "The crystal lies 55 meV per atom above another structure of this formula, one built by analogy with a form of HgAu₂F₈, in space group P4/mcc. That structure has a formation energy of −2.041 eV per atom and 15.1 Å³ per atom, and is listed with 22 atoms in its primitive cell. On its own mesh of k-points, that structure's gap is 1.8 eV in r²SCAN.", "No moments survive from a start with parallel spins.", "The band gap is direct, at Γ."]}, "run_times": {"relaxation_and_ground_state": ["The learned potential PET-MAD, first guess at the structure, which DFT may not use (22 atoms): 19 s on 4 vCPUs (AMD EPYC).", "r²SCAN single point, 2 runs (22 atoms): 9 s (30 k-points, spin-polarised) and 13 s (120 k-points) on 16 vCPUs.", "r²SCAN relaxation, 2 runs (22 atoms, 30 k-points): 7 s (2 steps) and 31 s (15 steps) on 16 vCPUs.", "r²SCAN single point with band energies, 2 runs (22 atoms, 30 k-points): 10 s (bands at 63 k-points) and 13 s (bands at 65 k-points) on 16 vCPUs (AMD EPYC).", "Together these used 23 vCPU-minutes."]}}